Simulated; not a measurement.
{"material": "amorphous Si₅₄H₄₆ at 1.704 g/cm³", "family": "covalent amorphous films", "design": {"base": "Si", "second": "H", "second_percent": 46, "third": null, "third_percent": 0, "fourth": null, "fourth_percent": 0, "packing": 83}, "nominal_atomic_percent": {"H": 46.0, "Si": 54.0}, "method": "One cell of this glass, which learned potentials quenched from the melt and DFT then relaxed. One cell's values scatter about the glass's. Springs hindered gas molecules from forming while it was hot, and where there is Si they also hinder any O from bonding to C or H. The density is an input. So fast a quench leaves far more dangling bonds than a real film has, and the composition may really crystallise or unmix. VASP then calculated the cells in r²SCAN+rVV10 at one k-point, without spin. A cell counts as relaxed if no force is over 0.15 eV/Å. A learned potential proposes how the ions follow a strain or a field, and directions in which it slides are pinned. That can leave one cell's modulus a fifth too high. The moduli are Voigt's averages, an upper bound. Neighbours are counted within 0.4 Å of the sum of their covalent radii but not across four-membered rings, and their means are over the atoms other than hydrogen. The mean bond length averages each kind of bond's median, and leaves out bonds to hydrogen. The formation energy is from the elements' crystals and molecules, whose runs had their own cutoff and k-meshes, with no correction. The electrons' responses are plain r²SCAN's. The spectrum is of independent electrons on a finer mesh, with the empty bands raised by HSE06's shift. The index is at 633 nm, from ε∞ in a finite field, with that spectrum's dispersion. A defect's absorption can pull a cell's index below √ε∞.", "check_against_measurements": {"summary": "Against measurements on deposited films, at their measured densities, this method's mean error, and its root-mean-square error in a change, were: Young's modulus 15% high and 31% (9 cases, and 4 with no value); index 31% high and 76% (10 cases, and 7 with no value); dielectric constant κ 4% low and 23% (13 cases, and 1 with no value). Over amorphous materials of all sorts, they were 1% high and 2% for 50 bond lengths, and 1% high and 13% for 53 coordination numbers. The index did no better than predicting no change. No formation energy or thermal conductivity was compared.", "properties": {"Young's modulus": {"bar": "missed, with an error in a change of 31%, against a bar of 22% and 143% for predicting no change", "least_change_taken_as_resolved": "37%"}, "dielectric constant κ": {"bar": "missed, with an error in a change of 23%, against a bar of 15% and 40% for predicting no change", "least_change_taken_as_resolved": "27%"}, "mean bond length": {"bar": "missed, with an error in a change of 2.7% among films, against a bar of 2% and 22% for predicting no change", "least_change_taken_as_resolved": "4%"}, "mean coordination number": {"bar": "missed, with an error in a change of 13% (15% among films), against a bar of 10% and 69% for predicting no change", "least_change_taken_as_resolved": "17%"}}, "failed": {"refractive index": "an error in a change of 76%, against a bar of 3.5% and 18% for predicting no change"}}, "atoms_in_the_cell": {"H": 68, "Si": 80}, "density_g_per_cm3": 1.704, "youngs_modulus_gpa": 41.705, "mean_coordination": 3.975, "mean_bond_length_angstrom": 2.348, "formation_energy_ev_per_atom": 0.155, "pressure_gpa": 0.449, "static_dielectric_constant": 7.84, "refractive_index": 2.855, "bulk_modulus_gpa": 28.088, "shear_modulus_gpa": 16.648, "electronic_dielectric_constant": 6.77, "hse06_gap_between_levels_at_gamma_ev": 0.843, "failures": [], "structure_from_the_learned_potential": {"cubic_cell_side_angstrom": 13.116, "positions_angstrom": {"H": [[5.655, 2.071, 3.66], [3.87, 5.027, 2.854], [10.127, 8.801, 9.923], [0.227, 12.681, 1.881], [6.482, 1.491, 6.17], [8.49, 7.727, 0.387], [1.516, 8.262, 1.178], [7.965, 6.684, 6.733], [1.031, 0.106, 4.824], [11.064, 11.021, 10.053], [4.675, 0.194, 5.326], [1.749, 9.377, 3.18], [8.045, 2.352, 3.89], [13.095, 3.972, 10.606], [11.746, 11.01, 3.773], [0.276, 12.15, 8.654], [12.319, 10.117, 12.831], [3.057, 0.695, 3.395], [8.71, 1.116, 9.087], [12.576, 2.695, 6.053], [7.324, 5.304, 8.613], [8.035, 2.871, 10.025], [3.873, 7.463, 10.444], [12.604, 9.518, 8.739], [1.321, 8.724, 5.07], [1.722, 10.942, 6.96], [12.955, 8.257, 11.107], [9.971, 7.069, 12.496], [3.216, 2.477, 1.827], [11.598, 12.866, 11.662], [12.336, 1.705, 2.24], [6.616, 3.753, 5.017], [9.717, 10.18, 11.853], [9.671, 7.651, 7.579], [7.498, 10.259, 4.433], [8.177, 5.262, 4.325], [9.029, 4.502, 7.713], [1.244, 10.441, 10.301], [7.119, 0.193, 3.371], [10.776, 0.164, 3.392], [9.949, 3.075, 2.925], [5.389, 11.005, 4.694], [11.036, 5.67, 7.508], [8.07, 7.322, 10.011], [4.419, 0.069, 1.863], [8.455, 3.159, 5.808], [6.593, 10.103, 2.077], [3.081, 6.044, 1.372], [1.088, 10.593, 1.217], [8.062, 11.821, 8.254], [11.642, 10.431, 1.976], [1.905, 6.883, 9.633], [6.996, 2.991, 8.105], [5.667, 5.536, 1.813], [10.922, 2.216, 4.603], [6.195, 6.566, 3.398], [10.224, 10.28, 7.697], [1.672, 12.6, 11.231], [2.183, 8.412, 11.221], [2.878, 11.91, 0.409], [10.707, 3.735, 6.279], [8.04, 0.118, 5.835], [7.744, 5.865, 2.046], [9.719, 6.136, 9.247], [3.309, 12.089, 4.17], [10.465, 8.911, 0.527], [9.232, 12.749, 0.739], [9.853, 8.796, 2.525]], "Si": [[5.784, 11.574, 12.475], [0.185, 7.602, 1.107], [11.795, 9.414, 0.916], [9.977, 10.755, 6.308], [11.5, 7.258, 4.846], [8.763, 5.89, 3.113], [4.998, 6.696, 9.845], [7.074, 7.791, 13.068], [5.657, 6.658, 4.777], [0.667, 5.555, 2.277], [4.395, 11.314, 8.595], [2.354, 1.32, 8.83], [10.486, 4.418, 2.595], [11.804, 1.206, 11.377], [3.501, 6.653, 0.085], [5.803, 1.082, 10.315], [7.931, 11.155, 9.575], [6.852, 7.745, 10.757], [2.731, 3.55, 8.172], [9.446, 13.026, 6.271], [4.558, 0.461, 8.448], [4.334, 10.7, 10.803], [6.81, 3.916, 12.619], [10.963, 7.092, 7.13], [9.886, 10.186, 10.381], [6.98, 1.656, 3.147], [5.148, 0.353, 0.599], [7.026, 7.748, 6.3], [0.552, 1.896, 12.64], [3.098, 10.367, 6.867], [5.37, 7.993, 7.941], [3.914, 10.844, 4.684], [1.49, 6.989, 8.204], [2.038, 0.929, 11.139], [9.428, 3.338, 6.901], [12.791, 8.351, 7.835], [10.986, 0.753, 4.74], [3.821, 3.197, 6.112], [8.376, 9.365, 5.238], [0.424, 1.027, 1.683], [2.622, 5.402, 3.575], [4.495, 4.467, 9.434], [4.098, 1.312, 11.955], [8.665, 0.707, 12.981], [12.28, 3.974, 9.343], [12.952, 12.982, 5.685], [12.208, 5.189, 3.982], [2.133, 3.374, 4.568], [13.055, 8.846, 5.582], [0.18, 3.929, 5.655], [3.2, 9.083, 3.316], [8.675, 3.693, 11.08], [2.296, 10.542, 0.363], [9.772, 1.357, 8.075], [2.215, 9.886, 11.276], [5.673, 4.574, 5.812], [7.406, 12.738, 11.232], [0.534, 4.177, 0.248], [11.002, 6.072, 12.104], [3.827, 8.906, 1.057], [11.877, 1.653, 9.077], [3.221, 8.032, 6.967], [5.19, 3.154, 11.183], [6.927, 1.893, 0.85], [0.366, 0.353, 7.96], [2.309, 1.833, 2.82], [6.359, 4.336, 8.036], [13.099, 7.039, 11.969], [10.119, 2.416, 12.368], [5.034, 1.225, 6.323], [9.582, 7.992, 3.74], [6.065, 9.676, 9.506], [11.236, 4.22, 0.386], [6.015, 9.697, 0.76], [10.301, 5.112, 10.143], [1.777, 5.551, 11.789], [3.444, 7.279, 4.744], [5.767, 5.879, 0.372], [12.056, 10.862, 5.22], [0.774, 4.789, 7.777]]}}, "structure_relaxed_by_dft": {"cubic_cell_side_angstrom": 13.116, "positions_angstrom": {"H": [[5.609, 2.17, 3.624], [3.919, 4.971, 2.904], [10.132, 8.77, 9.757], [0.206, 12.682, 1.941], [6.49, 1.507, 6.084], [8.531, 7.67, 0.383], [1.524, 8.266, 1.203], [7.946, 6.703, 6.765], [1.046, 0.088, 4.778], [10.997, 11.004, 10.17], [4.587, 0.224, 5.345], [1.723, 9.421, 3.161], [8.022, 2.409, 3.881], [13.024, 3.97, 10.643], [11.642, 11.03, 3.777], [0.29, 12.146, 8.635], [12.329, 10.058, 12.835], [3.069, 0.695, 3.383], [8.734, 1.111, 9.117], [12.552, 2.672, 6.102], [7.324, 5.303, 8.617], [8.009, 2.876, 10.008], [3.872, 7.524, 10.422], [12.644, 9.532, 8.741], [1.357, 8.807, 5.092], [1.62, 10.923, 6.899], [13.091, 8.192, 11.09], [10.087, 7.158, 12.432], [3.201, 2.516, 1.823], [11.576, 12.875, 11.646], [12.336, 1.743, 2.246], [6.622, 3.806, 5.021], [9.562, 9.926, 11.803], [9.67, 7.656, 7.495], [7.556, 10.286, 4.437], [8.267, 5.272, 4.428], [8.98, 4.494, 7.681], [1.27, 10.355, 10.273], [7.047, 0.251, 3.374], [10.77, 0.167, 3.383], [9.967, 3.054, 2.897], [5.391, 10.931, 4.781], [11.087, 5.678, 7.504], [8.066, 7.33, 10.029], [4.428, 0.082, 1.878], [8.44, 3.083, 5.786], [6.634, 10.066, 2.114], [3.145, 6.094, 1.431], [1.1, 10.608, 1.196], [8.026, 11.79, 8.216], [11.745, 10.352, 2.03], [1.881, 6.947, 9.606], [6.934, 2.981, 8.053], [5.714, 5.52, 1.862], [10.902, 2.231, 4.611], [6.236, 6.612, 3.424], [10.268, 10.263, 7.735], [1.612, 12.562, 11.195], [2.287, 8.365, 11.264], [2.919, 11.912, 0.4], [10.69, 3.732, 6.253], [8.041, 0.096, 5.873], [7.727, 5.853, 2.134], [9.677, 6.127, 9.192], [3.355, 12.121, 4.186], [10.449, 8.899, 0.596], [9.219, 12.779, 0.751], [9.82, 8.824, 2.553]], "Si": [[5.835, 11.577, 12.523], [0.213, 7.565, 1.06], [11.814, 9.358, 0.932], [10.003, 10.752, 6.353], [11.54, 7.256, 4.818], [8.786, 5.877, 3.165], [4.966, 6.71, 9.826], [7.103, 7.76, 13.1], [5.657, 6.717, 4.785], [0.685, 5.518, 2.252], [4.102, 11.435, 8.679], [2.357, 1.317, 8.848], [10.493, 4.41, 2.581], [11.807, 1.211, 11.361], [3.525, 6.627, 0.093], [5.841, 1.106, 10.33], [7.902, 11.156, 9.56], [6.836, 7.711, 10.785], [2.728, 3.561, 8.176], [9.461, 13.022, 6.283], [4.621, 0.516, 8.446], [4.353, 10.724, 10.847], [6.791, 3.925, 12.604], [10.981, 7.093, 7.096], [9.83, 10.099, 10.348], [6.942, 1.72, 3.136], [5.152, 0.36, 0.609], [7.028, 7.785, 6.322], [0.539, 1.887, 12.655], [3.008, 10.359, 6.844], [5.358, 8.055, 7.947], [3.908, 10.84, 4.687], [1.481, 6.998, 8.176], [2.007, 0.889, 11.153], [9.408, 3.33, 6.877], [12.786, 8.382, 7.808], [10.984, 0.762, 4.731], [3.822, 3.245, 6.11], [8.401, 9.377, 5.265], [0.413, 1.024, 1.703], [2.633, 5.376, 3.557], [4.463, 4.475, 9.457], [4.092, 1.249, 11.928], [8.678, 0.737, 12.976], [12.25, 3.984, 9.351], [12.967, 12.997, 5.651], [12.227, 5.172, 3.967], [2.112, 3.362, 4.58], [13.07, 8.877, 5.554], [0.152, 3.901, 5.667], [3.173, 9.101, 3.296], [8.65, 3.702, 11.06], [2.32, 10.546, 0.358], [9.781, 1.36, 8.085], [2.235, 9.841, 11.284], [5.679, 4.626, 5.822], [7.424, 12.741, 11.231], [0.549, 4.177, 0.22], [11.055, 6.1, 12.04], [3.842, 8.881, 1.046], [11.896, 1.66, 9.06], [3.211, 8.026, 6.946], [5.137, 3.15, 11.203], [6.92, 1.915, 0.828], [0.383, 0.351, 7.933], [2.311, 1.84, 2.818], [6.33, 4.349, 8.055], [0.097, 6.953, 11.93], [10.129, 2.451, 12.342], [5.04, 1.267, 6.295], [9.594, 7.994, 3.761], [6.064, 9.648, 9.596], [11.248, 4.262, 0.36], [6.046, 9.675, 0.794], [10.256, 5.124, 10.116], [1.897, 5.441, 11.731], [3.423, 7.281, 4.715], [5.775, 5.867, 0.415], [12.042, 10.881, 5.204], [0.758, 4.788, 7.779]]}}, "run_times": ["melt and quenches on learned NEPs in LAMMPS, and an anneal on PET-MAD-S 1.6, 6 runs (147 to 148 atoms): 4,456 to 7,806 s each on 4 vCPUs (AMD EPYC, Intel Xeon).", "r²SCAN+rVV10 relaxation in VASP, 6 runs (147 to 148 atoms): 428 to 854 s each on 16 vCPUs (AMD EPYC, Intel Xeon).", "r²SCAN response to a field in VASP, 3 runs (147 to 148 atoms): 809 to 2,265 s each on 16 vCPUs (AMD EPYC, Intel Xeon).", "r²SCAN+rVV10 force constants in VASP, 3 runs (147 to 148 atoms): 409 to 632 s each on 16 vCPUs (AMD EPYC, Intel Xeon).", "r²SCAN+rVV10 elastic constants in VASP, 6 runs (147 to 148 atoms): 664 to 1,122 s each on 16 vCPUs (AMD EPYC, Intel Xeon).", "HSE06 levels in VASP, 4 runs (147 to 148 atoms): 75 to 595 s each on 16 vCPUs (AMD EPYC, Intel Xeon).", "r²SCAN optical spectrum in VASP, 4 runs (147 to 148 atoms): 361 to 608 s each on 16 vCPUs (AMD EPYC).", "r²SCAN response to a field in VASP, with no result: 84 s on 16 vCPUs (AMD EPYC)."]}